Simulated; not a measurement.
{"formula": "RbLaO2", "space_group": "P6_3/mmc", "property": "effective masses", "method": {"name": "r²SCAN without spin–orbit coupling or phonons, as the bare bands' conductivity masses, averaged over each edge's carriers at 300 K", "program": "The DFT code and BoltzTraP2 26.3.1", "known_error": "In our tests against HSE06 with spin–orbit coupling, r²SCAN's mean masses were 8% off for the electrons of 12 semiconductors and 13% off for the holes of nine, which were mostly too light."}, "notes": ["A carrier's mass is the harmonic mean over directions.", "The distance to the next band is the least at one k-point, among the states within 0.1 eV of the edge.", "The remaining notes are on the crystal's structure and ground state.", "The gap in r²SCAN is typically 20 to 30% too narrow, by our tests."], "caution": "Some of these results are doubtful; see the notes after them.", "values": {"electron_mass_mₑ": 0.82, "electron_masses_by_direction_mₑ": {"in the ab plane": 0.87, "along c": 0.73}, "electron_density_of_states_mass_mₑ": 1.8, "effective_density_of_conduction_states_at_300_K_per_cm3": 5.9e+19, "conduction_bottom_at": "M", "distance_to_the_next_conduction_band_eV": 0.41, "hole_mass_mₑ": 2.5, "hole_masses_by_direction_mₑ": {"in the ab plane": 2.2, "along c": 3.6}, "hole_density_of_states_mass_mₑ": 3.7, "effective_density_of_valence_states_at_300_K_per_cm3": 1.8e+20, "valence_top_at": "K", "distance_to_the_next_valence_band_eV": 0.0}, "structure": {"cell": {"a": 3.732, "c": 13.098}, "sites": [["Rb", "2c", "1/3", "2/3", 0.25], ["La", "2a", 0, 0, 0], ["O", "4f", "1/3", "2/3", 0.5913]], "relaxed_in": "r²SCAN", "starting_structure": "a calculated one from the Alexandria database"}, "ground_state": {"method": "r²SCAN", "program": "dft", "energy_above_hull_meV_per_atom": 0, "magnetic_order": "none"}, "notes_on_the_results": {"notes": ["HSE06 puts the conduction bottom at Γ, so the electrons' masses may differ from these."]}, "run_times": {"this_property": ["r²SCAN single point with band energies, 4 runs (8 atoms, 72 k-points): from 7 s (bands at 48 k-points) to 18 s (bands at 146 k-points) on 4 vCPUs (Intel Xeon), summing to 41 s.", "r²SCAN single point with band energies, 2 runs (8 atoms, 72 k-points, bands at 320 k-points): 9 to 17 s each on 16 vCPUs (Intel Xeon).", "BoltzTraP2, band interpolation and Boltzmann transport (8 atoms, 8 bands, 307 irreducible k-points): 52 s on 4 vCPUs (AMD EPYC).", "Together these used 13 vCPU-minutes."]}}